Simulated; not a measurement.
{"formula": "SiC", "space_group": "P6_3mc", "property": "Seebeck coefficient against doping and temperature", "of": {"carriers": "electrons"}, "method": {"name": "Boltzmann equation at a constant relaxation time, on r²SCAN's bands with spin–orbit coupling", "program": "The DFT code and BoltzTraP2 26.3.1", "known_error": "In our only tests with gaps over 1 eV in r²SCAN, on three oxides and TiCoSb, whose gaps reach 2.2 eV, it fell short of all 14 measured coefficients, typically by a third. Our checks add no k-points between the lines that a note describes, so a value can occasionally be off by several times what they show, above all where many bands cross near an edge, as in a supercell."}, "notes": ["Each mass is that of one parabolic band with as many electrons and the same conductivity or Seebeck coefficient.", "The values without an axis are for grains of all orientations side by side.", "While one sign of carrier conducts, the coefficient depends on how the relaxation time changes with energy, and not on its length. The second set of values has scattering in proportion to the density of states, which in doped crystals missed measurements by more, nearly always falling short, and sometimes had the wrong sign.", "The highest power factor is sought among the dopings of 10¹⁷ to 10²¹ per cm³ that give the coefficient the carriers' own sign, and leave the Fermi level within 0.5 eV of the gap.", "Doping only moves the Fermi level in the static crystal's bands, which is crude at 10²¹ per cm³. Phonon drag and polarons are left out, and whether the crystal can be so doped or so heated isn't calculated.", "The remaining notes are on the crystal's structure and ground state.", "The gap in r²SCAN is typically 20 to 30% too narrow, by our tests."], "caution": "The crystal's structure or ground state is in some doubt; see the notes after the results.", "structure": {"cell": {"a": 3.079, "c": 15.106}, "sites": [["Si", "2a", 0, 0, 0], ["Si", "2b", "1/3", "2/3", 0.1668], ["Si", "2b", "1/3", "2/3", 0.8333], ["C", "2a", 0, 0, 0.3746], ["C", "2b", "1/3", "2/3", 0.0418], ["C", "2b", "1/3", "2/3", 0.7083]], "relaxed_in": "r²SCAN", "starting_structure": "a measured one from the Crystallography Open Database"}, "values": {"net_doping_per_cm3": [1e+18, 1e+19, 1e+20, 1e+21], "seebeck_coefficient_microvolt_per_K": {"300 K": [-555, -357, -166, -42], "600 K": [-634, -436, -241, -78], "900 K": [-680, -482, -286, -107]}, "seebeck_coefficient_with_scattering_by_density_of_states_microvolt_per_K": {"300 K": [-530, -333, -142, -29], "600 K": [-601, -403, -208, -59], "900 K": [-646, -448, -252, -86]}, "seebeck_coefficient_by_axis_microvolt_per_K": {"a": {"300 K": [-553, -355, -165, -44], "600 K": [-634, -436, -242, -80], "900 K": [-682, -484, -288, -109]}, "c": {"300 K": [-572, -373, -174, -14], "600 K": [-625, -427, -227, -40], "900 K": [-655, -457, -258, null]}}, "conductivity_over_relaxation_time_1e18_per_ohm_m_s": {"300 K": [0.056, 0.56, 5.7, 55], "600 K": [0.057, 0.57, 5.7, 54], "900 K": [0.056, 0.56, 5.6, 53]}, "conductivity_over_relaxation_time_by_axis_1e18_per_ohm_m_s": {"a": {"300 K": [0.077, 0.77, 7.7, 77], "600 K": [0.077, 0.77, 7.7, 76], "900 K": [0.077, 0.77, 7.7, 75]}, "c": {"300 K": [0.014, 0.15, 1.6, 12], "600 K": [0.015, 0.15, 1.5, 11], "900 K": [0.014, 0.14, 1.3, null]}}, "fermi_level_above_the_conduction_band_bottom_eV": {"300 K": [-0.11, -0.05, 0.03, 0.23], "600 K": [-0.26, -0.14, -0.01, 0.23], "900 K": [-0.43, -0.25, -0.06, 0.21]}, "conductivity_mass_in_electron_masses": {"300 K": [0.5, 0.5, 0.5, 0.51], "600 K": [0.5, 0.5, 0.5, 0.52], "900 K": [0.51, 0.51, 0.51, 0.53]}, "seebeck_mass_in_electron_masses": {"300 K": [1.6, 1.6, 1.5, 1.4], "600 K": [1.5, 1.5, 1.5, 1.4], "900 K": [1.4, 1.4, 1.4, 1.3]}, "highest_power_factor_over_relaxation_time_1e10_W_per_m_K2_s": {"300 K": 16, "600 K": 40, "900 K": 67}, "doping_at_that_power_factor_per_cm3": {"300 K": 1e+20, "600 K": 4e+20, "900 K": 5e+20}, "seebeck_coefficient_at_that_power_factor_microvolt_per_K": {"300 K": -146, "600 K": -142, "900 K": -153}, "gap_of_these_bands_eV": 2.38}, "ground_state": {"method": "r²SCAN", "program": "dft", "energy_above_hull_meV_per_atom": 0, "magnetic_order": "none"}, "notes_on_the_results": {"notes": ["The bands have a gap of 2.38 eV, against a gap of 2.39 eV without spin–orbit coupling.", "The sums count the calculated bands' states within 1.2 eV of the band edges, with BoltzTraP2's limit on the Fermi function's argument (fd._FD_XMAX) set to 60. For the second set, our script finds the mean squared velocity at each energy in bins of 0.005 meV, on up to eight randomly shifted k-meshes.", "BoltzTraP2 interpolated the bands from 207 k-points that symmetry leaves distinct, and misses further points near the edges by about 2 meV. The crystal's lattice planes lie up to 15.1 Å apart, so each k-point near a band edge was put on a line of 12 across the zone, at right angles to those planes. As a check, the sums were repeated with lines of half as many, and with a Fourier series that is smoother from one line to the next, each time with other random shifts. That changes the given tables of Seebeck coefficients and conductivities by 5% or less, with a coefficient's size taken as at least 86 μV/K and at most 500. Any that it changes by over 5%, or doesn't give, is null, as is an axis's coefficient wherever its conductivity is. So is any mass or power factor that rests on one, or itself changes by over 10%, or whose best doping isn't settled.", "The remaining notes are on the crystal's structure and ground state.", "One structure of this formula that might lie lower, SiC (a second form in space group R3m, with 98 atoms in its primitive cell), went uncalculated, so the energy above the hull may be too low."]}, "run_times": {"this_property": ["r²SCAN+SOC single point with band energies, 3 runs (12 atoms, 128 k-points): from 10 s (bands at 38 k-points) to 28 s (bands at 41 k-points) on 16 vCPUs, summing to 58 s.", "r²SCAN+SOC single point with band energies (12 atoms, 128 k-points, bands at 92 k-points): 86 s on 4 vCPUs (Intel Xeon).", "BoltzTraP2, band interpolation and Boltzmann transport, 3 runs (12 atoms, 32 bands): from 57 s (153 irreducible k-points) to 76 s (207 irreducible k-points) on 4 vCPUs (AMD EPYC), summing to 3.4 min.", "Together these used 35 vCPU-minutes."]}}